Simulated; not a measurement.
{"formula": "Y2CuAuSn2", "space_group": "Pm", "property": "Bader charges", "method": {"name": "r²SCAN, with Bader's analysis of the density", "program": "our DFT code", "known_error": "In our tests on over 100 crystals, our DFT code's and VASP's mean charges of an element differed by 0.01 e in the median, and by about 0.3 e at most, in perchlorates, where our DFT code's match a calculation with all the electrons."}, "notes": ["Sites are numbered by element in the order of the structure's list, and are given only where an element's atoms differ by 0.05 e or more.", "A Bader charge is not an oxidation state: in a salt it's usually smaller, and in an alloy it also counts how the atoms share the space.", "Our own script averages the atoms' charges, and gives any maximum of the density on a bond between two like atoms of a non-metal or metalloid to those atoms.", "Electrons between the atoms, as in an electride, count as an atom's unless the density has a maximum there.", "The values leave out spin–orbit coupling."], "structure": {"cell": {"a": 8.069, "b": 4.651, "c": 15.425, "beta": 99.89}, "sites": [["Y", "1a", 0, 0, 0], ["Y", "1a", 0.2437, 0, 0.7508], ["Y", "1a", 0.4926, 0, 0.5022], ["Y", "1a", 0.7469, 0, 0.2444], ["Y", "1b", 0.0038, 0.5, 0.5031], ["Y", "1b", 0.2458, 0.5, 0.2445], ["Y", "1b", 0.5001, 0.5, 0.0029], ["Y", "1b", 0.7564, 0.5, 0.7543], ["Cu", "1a", 0.1847, 0, 0.5647], ["Cu", "1a", 0.687, 0, 0.0598], ["Cu", "1a", 0.9375, 0, 0.8147], ["Cu", "1b", 0.185, 0.5, 0.0598], ["Au", "1a", 0.4351, 0, 0.3119], ["Au", "1b", 0.4374, 0.5, 0.814], ["Au", "1b", 0.6865, 0.5, 0.5647], ["Au", "1b", 0.9357, 0.5, 0.3123], ["Sn", "1a", 0.1237, 0, 0.3792], ["Sn", "1a", 0.3714, 0, 0.1193], ["Sn", "1a", 0.6329, 0, 0.8787], ["Sn", "1a", 0.8815, 0, 0.6298], ["Sn", "1b", 0.1191, 0.5, 0.8779], ["Sn", "1b", 0.3661, 0.5, 0.625], ["Sn", "1b", 0.6233, 0.5, 0.3751], ["Sn", "1b", 0.8727, 0.5, 0.1193]], "relaxed_in": "r²SCAN", "starting_structure": "a calculated one from the Open Quantum Materials Database"}, "values": {"mean_charges_e": {"Y": 1.71, "Cu": -0.85, "Au": -1.55, "Sn": -0.51}, "charges_of_unlike_sites_e": {"Y1": 1.66, "Y2": 1.71, "Y3": 1.73, "Y4": 1.74, "Y5": 1.7, "Y6": 1.74, "Y7": 1.69, "Y8": 1.71, "Sn1": -0.34, "Sn2": -0.72, "Sn3": -0.48, "Sn4": -0.51, "Sn5": -0.67, "Sn6": -0.51, "Sn7": -0.14, "Sn8": -0.71}, "mean_basin_volumes_Å3": {"Y": 16.3, "Cu": 19.8, "Au": 28.7, "Sn": 30.8}}, "ground_state": {"method": "r²SCAN", "program": "our DFT code", "energy_above_hull_meV_per_atom": 9, "magnetic_order": "none"}, "run_times": {"this_property": ["Our DFT code, r²SCAN single point with Bader charges (24 atoms, 162 k-points): 3.4 min on 16 vCPUs (Intel Xeon)."]}}